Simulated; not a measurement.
{"formula": "CrRuAs", "space_group": "P-62m", "property": "altermagnetism and spin splitting", "method": {"name": "r²SCAN", "program": "dft", "known_error": "Its classing of a given order agreed with a second analysis for all 137 antiferromagnets in our tests, so it is as sure as the calculated order and structure."}, "notes": ["The remaining notes are on the crystal's structure and ground state.", "r²SCAN puts the magnetic metals Cr, Fe and Co too low in energy beside many of their compounds, so one that has been made can seem unstable, most of all where that element is among its competing phases.", "r²SCAN can give a metal moments that are too large, or that the real one lacks, and can choose the wrong order.", "r²SCAN's large moments on Cr made several metals' volumes over 5% too large in our tests."], "caution": "The crystal's structure or ground state is in some doubt; see the notes after the results.", "values": {"is_altermagnet": false, "largest_spin_moment_within_a_sphere_μB": 3.25}, "structure": {"cell": {"a": 6.412, "c": 3.721}, "sites": [["Cr", "3f", 0.4062, 0, 0], ["Ru", "3g", 0.7449, 0, 0.5], ["As", "1a", 0, 0, 0], ["As", "2d", "1/3", "2/3", 0.5]], "relaxed_in": "r²SCAN", "starting_structure": "a calculated one from the Open Quantum Materials Database"}, "ground_state": {"method": "r²SCAN", "program": "dft", "energy_above_hull_meV_per_atom": 30, "magnetic_order": "antiferromagnetic"}, "notes_on_the_results": {"notes": ["In the calculated order, spins are opposed in 2/3 of the Cr–Cr pairs at 3.37 Å and in all at 3.72 Å. The real crystal's pattern can be another.", "It isn't an altermagnet, since a translation takes one spin's atoms to the other's, which makes the two spins' bands the same at every k-point. None of the orders that were searched is one.", "The remaining notes are on the crystal's structure and ground state.", "The crystal lies 30 meV per atom above another structure of this formula, one from the Materials Project in space group Pnma.", "A non-collinear magnetic order, of which none was calculated, is likely to be lower.", "In its magnetic order, a distortion shifts atoms by up to 0.04 Å, which is averaged out in the structure that is given."]}}